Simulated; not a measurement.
{"formula": "Sc2V2O7", "space_group": "P-1", "property": "dielectric response", "method": {"name": "r²SCAN+U (U = 1 eV on V) finite displacements for the vibrations and the Born charges, by forces and Berry phases, and HSE06 perturbation theory for the electronic permittivity, at 0 K, in its magnetic order", "program": "dft", "known_error": "In our tests of this method on magnetic insulators in which HSE06 gave a value, most of them with a U, the electronic permittivity was typically 5% from the measured one (12 crystals, whose mean errors reached 10%), and the static one typically 7% (15, many measured at room temperature, whose mean errors reached 21%)."}, "notes": ["Perturbation theory here doesn't take r²SCAN with spin, so the electronic permittivity is HSE06's, on the same structure.", "The indices and the reflectance, at normal incidence, hold well below the gap and above the vibrations, and the polarisability is by Clausius and Mossotti's relation. A single permittivity is a mean over directions, and the single index and the reflectance follow from the mean electronic permittivity. The principal indices are listed lowest first, and the birefringence is their spread.", "Tensors have x along a and y in the plane of a and b, and a Born tensor is that of the atom at its site's listed position, with a row for each direction of the field. An element's sites are numbered in the structure's order.", "The listed frequencies are harmonic, at Γ and transverse, with each degenerate set given once. Stability away from Γ wasn't calculated.", "The remaining notes are on the crystal's structure and ground state.", "The crystal's structure is within 0.1 Å of space group C2/m.", "r²SCAN+U can choose the wrong magnetic order, or give one to a crystal that really has none.", "A U can give moments to a compound with one d electron that really has none, as it does the metal SrVO₃, and VO₂, whose ions really pair.", "With a U, an order of the d orbitals can distort a crystal far more than it really does."], "caution": "Some of these results are doubtful; see the notes after them.", "structure": {"cell": {"a": 5.447, "b": 7.076, "c": 7.827, "alpha": 86.2, "beta": 80.23, "gamma": 70.53}, "sites": [["Sc", "2i", 0.1848, 0.3424, 0.3426], ["Sc", "2i", 0.1885, 0.8442, 0.844], ["V", "2i", 0.2446, 0.8229, 0.4329], ["V", "2i", 0.2501, 0.3244, 0.9248], ["O", "2i", 0.0671, 0.0802, 0.3502], ["O", "2i", 0.0769, 0.5773, 0.8485], ["O", "2i", 0.0999, 0.6301, 0.4247], ["O", "2i", 0.1058, 0.1284, 0.9308], ["O", "2i", 0.44, 0.2981, 0.0982], ["O", "2i", 0.446, 0.8003, 0.5975], ["O", "2i", 0.4974, 0.7522, 0.2502]], "relaxed_in": "r²SCAN+U (U = 1 eV on V)", "starting_structure": "a calculated one from the Materials Project"}, "values": {"static_permittivity": 21.0, "electronic_permittivity": 4.74, "ionic_permittivity": 16.3, "refractive_index": 2.18, "principal_refractive_indices": [2.012, 2.13, 2.375], "birefringence": 0.362, "reflectance_below_the_gap": 0.137, "electronic_polarisability_Å3_per_formula_unit": 18.6, "static_permittivity_tensor": [[22.6, 4.2, -4.3], [4.2, 14.3, 0.7], [-4.3, 0.7, 26.2]], "electronic_permittivity_tensor": [[4.85, -0.03, -0.56], [-0.03, 4.26, 0.4], [-0.56, 0.4, 5.11]], "born_charges_e": [{"site": "Sc1", "mean": 4.42, "tensor": [[4.53, 0.55, -0.26], [-0.03, 4.05, 0.13], [-0.09, -0.62, 4.66]]}, {"site": "Sc2", "mean": 4.43, "tensor": [[4.26, 0.31, -0.35], [0.14, 4.14, 0.3], [0.15, -0.36, 4.9]]}, {"site": "V1", "mean": 4.03, "tensor": [[4.38, 1.35, 1.08], [1.01, 4.05, -0.28], [1.35, -0.9, 3.66]]}, {"site": "V2", "mean": 3.86, "tensor": [[4.32, 0.63, 1.33], [0.47, 4.71, 0.01], [1.56, -0.35, 2.55]]}, {"site": "O1", "mean": -2.87, "tensor": [[-2.7, 1.15, -0.31], [0.3, -3.75, 0.58], [0.45, -1.08, -2.17]]}, {"site": "O2", "mean": -2.91, "tensor": [[-2.74, 1.7, -0.64], [0.48, -4.28, 0.7], [0.42, -1.59, -1.72]]}, {"site": "O3", "mean": -2.81, "tensor": [[-3.79, -3.05, 0.37], [-1.13, -2.93, -0.41], [1.78, 1.55, -1.7]]}, {"site": "O4", "mean": -2.91, "tensor": [[-3.73, -2.72, 0.69], [-1.06, -2.97, -0.53], [1.77, 1.22, -2.02]]}, {"site": "O5", "mean": -2.86, "tensor": [[-2.39, 0.36, -0.06], [0.17, -1.19, -0.56], [-2.56, 0.57, -5.01]]}, {"site": "O6", "mean": -2.82, "tensor": [[-2.33, 0.33, -0.18], [0.07, -1.17, -0.46], [-2.97, 0.69, -4.95]]}, {"site": "O7", "mean": 0.45, "tensor": [[0.2, -0.61, -1.67], [-0.43, -0.66, 0.5], [-1.86, 0.87, 1.8]]}], "infrared_active_frequencies_cm-1": [130, 164, 187, 198, 201, 208, 219, 224, 263, 291, 309, 318, 327, 333, 341, 366, 384, 396, 404, 410, 453, 477, 484, 514, 583, 630, 639, 721, 766, 807], "permittivity_that_each_adds": [0.03, 0.04, 1.24, 0.05, 0.19, 0.07, 0.98, 0.09, 1.07, 0.01, 1.07, 0.0, 1.9, 2.18, 0.07, 0.6, 0.31, 1.0, 2.11, 0.34, 0.73, 0.01, 0.02, 0.77, 0.79, 0.45, 0.08, 0.09, 0.01, 0.0], "other_optical_frequencies_cm-1": [104, 114, 124, 129, 190, 196, 199, 217, 234, 253, 255, 287, 307, 339, 344, 347, 356, 366, 392, 412, 414, 433, 437, 454, 458, 502, 518, 609, 662, 675, 722, 764, 809], "highest_polar_longitudinal_frequency_cm-1": 893}, "ground_state": {"method": "r²SCAN+U", "program": "dft", "energy_above_hull_meV_per_atom": 17, "magnetic_order": "ferromagnetic", "kind_of_order_is_decided_in_this_method": false}, "notes_on_the_results": {"notes": ["For one entry of the Born tensor of the site O7, r²SCAN+U gives 1.80 e and HSE06 gives −2.73 e. So large a difference is rare in our runs, and either calculation's Born charges may be far off, as may any figure that rests on them.", "Of the 16.3 that the ions add to the mean permittivity, 2.18 comes from the vibration at 333 cm⁻¹ (kinetic energy 61% O and 37% Sc), 2.11 from that at 404 cm⁻¹ (78% O and 13% Sc) and 1.90 from that at 327 cm⁻¹ (65% O and 32% Sc). The lowest vibration that adds 0.1 or more is at 187 cm⁻¹ (45% V, 33% Sc and 22% O), and adds 1.24. The polar vibrations' mean frequency, weighted by what each adds and taken over inverse squares, is 310 cm⁻¹.", "The lowest optical vibration's kinetic energy is 66% O, 23% V and 11% Sc, and the highest one's 95% O.", "Where the gap without exact exchange is narrow or closed, as it is here, HSE06's electronic permittivity can be far off.", "The structure's symmetry forbids piezoelectricity.", "For comparison, the crystal was relaxed again and calculated wholly in PBEsol, with a U of 2.4 eV on V. Its volume there is 0.8% smaller. That gives a mean electronic permittivity of 6.85 and a static one of 22.4, with the lowest vibration at 99 cm⁻¹. That relaxation, and any run in PBEsol with phonons or Berry phases, count in this record's times, but not in its values.", "The remaining notes are on the crystal's structure and ground state.", "The crystal's relaxation began in space group C2/m with 11 atoms in the primitive cell, and didn't keep that symmetry.", "Learned potentials relaxed some other structures of this formula and put them higher, and DFT didn't calculate them, so one may still be lower."]}, "run_times": {"this_property": ["r²SCAN+U finite-difference Γ-point phonons with their ground state (22 atoms, 90 k-points, spin-polarised): 48 min on 16 vCPUs (AMD EPYC).", "r²SCAN+U single point with Berry-phase polarisation, 67 runs (22 atoms, 210 k-points, spin-polarised): 3.0 to 6.6 min each on 16 vCPUs, summing to 5.3 h.", "HSE06 single point (22 atoms, 36 k-points, spin-polarised): 7.1 min on 16 vCPUs (AMD EPYC).", "HSE06 DFPT permittivity and Born charges with their ground state (22 atoms, 36 k-points, spin-polarised): 75 min on 32 vCPUs (AMD EPYC).", "PBEsol+U single point, 4 runs (spin-polarised): from 21 s (22 atoms, 160 k-points) to 64 s (44 atoms, 96 k-points) on 16 vCPUs (AMD EPYC), summing to 2.2 min.", "PBEsol+U search for the lowest filling of the orbitals (44 atoms, 8 k-points, spin-polarised, light settings): 2.6 min on 16 vCPUs (AMD EPYC).", "PBEsol+U relaxation, 2 runs (44 atoms, spin-polarised): 55 s (80 k-points, 2 steps) and 89 s (36 k-points, 9 steps) on 16 vCPUs (AMD EPYC).", "PBEsol+U single point with band energies, 2 runs (22 atoms, 160 k-points, spin-polarised): 29 s (bands at 60 k-points) and 47 s (bands at 247 k-points) on 16 vCPUs (AMD EPYC).", "PBEsol+U DFPT Γ-point phonons, permittivity and Born charges with their ground state (22 atoms, 90 k-points, 384-point k-mesh for the field's response in a reduced basis, spin-polarised): 70 min on 32 vCPUs (AMD EPYC).", "Together these used 179 vCPU-hours."]}}